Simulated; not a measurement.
{"formula": "NbNi2Pt2", "space_group": "C2/c", "property": "plasma frequency and Fermi velocity", "method": {"name": "r²SCAN", "program": "The DFT code and BoltzTraP2 26.3.1", "known_error": "In our tests on 28 metals, its plasma frequencies missed the measured ones by 13% in the median and were mostly too high, most of all in the magnets Fe and FeSn, at 1.7 and 2.6 times the measured."}, "notes": ["BoltzTraP2 interpolated the bands from 1146 irreducible k-points. The sums over the Fermi surface are at 300 K, without spin–orbit coupling. The plasma frequency is Drude's, unscreened. All electrons are taken to have one mean free path λ, which isn't calculated. Correlations that make electrons heavier are left out."], "structure": {"cell": {"a": 9.246, "b": 4.58, "c": 6.93, "beta": 110.09}, "sites": [["Nb", "4e", 0, 0.1885, 0.25], ["Ni", "8f", 0.0999, 0.3358, 0.9479], ["Pt", "8f", 0.1889, 0.1771, 0.6485]], "relaxed_in": "r²SCAN", "starting_structure": "a calculated one from the Alexandria database"}, "values": {"plasma_frequency_eV": 2.8, "rms_fermi_velocity_1e5_m_per_s": 2.24, "resistivity_times_mean_free_path_1e-16_ohm_m2": 15.3, "lowest_plasma_frequency_eV": 2.48, "highest_plasma_frequency_eV": 3.3, "resistivity_times_mean_free_path_along_best_axis_1e-16_ohm_m2": 11.6, "resistivity_times_mean_free_path_along_worst_axis_1e-16_ohm_m2": 19.3}, "ground_state": {"method": "r²SCAN", "program": "dft", "energy_above_hull_meV_per_atom": 108, "magnetic_order": "none"}, "notes_on_the_results": {"notes": ["The plasma frequency is 3.30 eV at 4° from c, 2.54 along b and 2.48 at 4° from the normal to the bc plane, with a root mean square of 2.80. On their own k-mesh, these sums have 0.82 states per eV and atom at the Fermi level.", "The resistivity times λ is 11.6 × 10⁻¹⁶ Ω m² along c, 17.5 along b and 19.3 normal to the bc plane, with a harmonic mean of 15.3."]}, "run_times": {"this_property": ["r²SCAN single point with band energies, 6 runs (10 atoms, 405 k-points): from 9 s (bands at 152 k-points) to 25 s (bands at 320 k-points) on 16 vCPUs, summing to 1.7 min.", "BoltzTraP2, band interpolation and Boltzmann transport, 3 runs (10 atoms, 8 bands): from 4 s (428 irreducible k-points) to 10 s (1,146 irreducible k-points) on 4 vCPUs, summing to 19 s.", "Together these used 28 vCPU-minutes."]}}